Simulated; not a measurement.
{"formula": "RbNaTl2Cl4", "space_group": "P2/m", "property": "orbital make-up of the electronic states", "method": {"name": "r²SCAN+rVV10, with Löwdin's projections of the states", "program": "our DFT code", "known_error": "In our tests on 61 crystals, our DFT code and VASP agreed within 0.05 eV on a centre and 1 point on a share nine times in ten, but another choice of orbitals often changes a share by 10 to 60% of itself, and typically moves a centre by 0.1 eV, or by 0.3 for an early metal's d and 0.7 for a metal's p."}, "notes": ["Our DFT code projects the states on free atoms' orbitals, made orthogonal by Löwdin's method, and our own script averages over energy, so counts and shares are approximate.", "A shell's centre is the mean energy of the middle 80% of its filled states, over all its element's atoms, and its marks are the means around their 10% and 90% points. Its count includes its share of the bonds, so a formally empty shell has one too.", "Energies are from the valence-band top, and states are counted down to −17 eV. A shell may have gaps between its marks, so its centre is a mean and needn't be a level. Weight in a distant band can pull a mark far out, and the centre too.", "The shares of the highest filled and the lowest empty state are means over any states that are degenerate with them. Those within 0.3 eV can differ, since a flatter band nearby can outweigh that state.", "The rest of the states lies in shells that aren't named, such as most elements' outer s, or in no orbital, as between the atoms. Most metals' empty p shells aren't projected on, so their neighbours' counts and shares take in part of that weight.", "These states are calculated without spin–orbit coupling, which would split Rb 4p and Tl 6p.", "The remaining notes are on the crystal's structure and ground state.", "Without spin–orbit coupling, the gap in r²SCAN+rVV10 of a halide of Tl or Pb is typically about 10% too narrow.", "With spin–orbit coupling a gap in r²SCAN+rVV10 is usually too narrow, so it needn't be nearer the real one than the gap without."], "values": {"filled_shells": {"Rb 4p": {"electrons_per_atom": 6.0, "centre_eV": -9.15, "lower_mark_eV": -9.2, "upper_mark_eV": -9.1}, "Tl 6s": {"electrons_per_atom": 1.9, "centre_eV": -3.33, "lower_mark_eV": -4.6, "upper_mark_eV": -0.2}, "Tl 6p": {"electrons_per_atom": 0.8, "centre_eV": null, "lower_mark_eV": null, "upper_mark_eV": -1.8}, "Cl 3p": {"electrons_per_atom": 5.6, "centre_eV": -1.81, "lower_mark_eV": -2.9, "upper_mark_eV": -0.9}}, "shares_within_0.3_eV_of_the_valence_band_top_percent": {"Cl 3p": 62, "Tl 6s": 35, "the rest": 3}, "shares_within_0.3_eV_of_the_conduction_band_bottom_percent": {"Tl 6p": 76, "Cl 3p": 12, "Tl 6s": 1, "the rest": 11}, "shares_of_the_highest_filled_state_percent": {"Cl 3p": 63, "Tl 6s": 35, "the rest": 2}, "shares_of_the_lowest_empty_state_percent": {"Tl 6p": 78, "Cl 3p": 12, "the rest": 10}}, "structure": {"cell": {"a": 7.602, "b": 4.367, "c": 7.745, "beta": 108.84}, "sites": [["Rb", "1a", 0, 0, 0], ["Na", "1e", 0.5, 0.5, 0], ["Tl", "1f", 0, 0.5, 0.5], ["Tl", "1g", 0.5, 0, 0.5], ["Cl", "2m", 0.2746, 0, 0.7726], ["Cl", "2n", 0.2688, 0.5, 0.2358]], "relaxed_in": "r²SCAN+rVV10", "starting_structure": "a calculated one from the Alexandria database"}, "ground_state": {"method": "r²SCAN+rVV10", "program": "our DFT code", "energy_above_hull_meV_per_atom": 58, "magnetic_order": "none"}, "notes_on_the_results": {"notes": ["Part of Tl 6p lies far down, among the s bands, which pull its lower mark down to −14.1 eV, and can pull its centre too, which comes out at −4.34 eV, so neither is given as a value.", "The highest energy at which Rb 4p holds most of the states is −9.00 eV, and the next band begins 4.25 eV above that."]}, "run_times": {"this_property": ["Our DFT code, r²SCAN+rVV10 single point with density of states (8 atoms, 96 k-points, 832-point k-mesh for the density of states): 20 s on 16 vCPUs (Intel Xeon)."]}}